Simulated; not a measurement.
{"formula": "Ag3InS3", "space_group": "P2_1/c", "property": "orbital make-up of the electronic states", "method": {"name": "r²SCAN, with Löwdin's projections of the states", "program": "our DFT code", "known_error": "In our tests on 61 crystals, our DFT code and VASP agreed within 0.05 eV on a centre and 1 point on a share nine times in ten, but another choice of orbitals often changes a share by 10 to 60% of itself, and typically moves a centre by 0.1 eV, or by 0.3 for an early metal's d and 0.7 for a metal's p."}, "notes": ["Our DFT code projects the states on free atoms' orbitals, made orthogonal by Löwdin's method, and our own script averages over energy, so counts and shares are approximate.", "A shell's centre is the mean energy of the middle 80% of its filled states, over all its element's atoms, and its marks are the means around their 10% and 90% points. Its count includes its share of the bonds, so a formally empty shell has one too.", "Energies are from the valence-band top, and states are counted down to −12 eV, or −17 for In 5s, In 5p and S 3p. A shell may have gaps between its marks, so its centre is a mean and needn't be a level. Weight in a distant band can pull a mark far out, and the centre too.", "The shares of the highest filled and the lowest empty state are means over any states that are degenerate with them. Those within 0.3 eV can differ, since a flatter band nearby can outweigh that state.", "These states are calculated without spin–orbit coupling, which would split In 5p.", "The remaining notes are on the crystal's structure and ground state.", "r²SCAN puts Cu's and Ag's filled d levels too high, so such a compound's gap is typically 0.6 to 1.1 eV too narrow, and can close."], "caution": "Some of these results are doubtful; see the notes after them.", "structure": {"cell": {"a": 6.434, "b": 6.549, "c": 14.557, "beta": 88.84}, "sites": [["Ag", "4e", 0.0434, 0.0937, 0.3021], ["Ag", "4e", 0.3464, 0.7027, 0.6977], ["Ag", "4e", 0.3131, 0.0701, 0.5855], ["In", "4e", 0.1697, 0.6076, 0.4214], ["S", "4e", 0.2225, 0.0443, 0.0772], ["S", "4e", 0.2788, 0.5382, 0.9187], ["S", "4e", 0.2758, 0.0583, 0.7738]], "relaxed_in": "r²SCAN", "starting_structure": "a calculated one from the Alexandria database"}, "values": {"filled_shells": {"Ag 4d": {"electrons_per_atom": 9.8, "centre_eV": -3.44, "lower_mark_eV": -4.7, "upper_mark_eV": -1.8}, "In 5s": {"electrons_per_atom": 1.0, "centre_eV": -6.54, "lower_mark_eV": -13.3, "upper_mark_eV": -2.9}, "In 5p": {"electrons_per_atom": 1.6, "centre_eV": null, "lower_mark_eV": null, "upper_mark_eV": -1.6}, "S 3p": {"electrons_per_atom": 4.8, "centre_eV": -2.93, "lower_mark_eV": -5.4, "upper_mark_eV": -0.6}}, "shares_within_0.3_eV_of_the_valence_band_top_percent": {"S 3p": 62, "Ag 4d": 31, "In 5p": 2, "the rest": 5}, "shares_within_0.3_eV_of_the_conduction_band_bottom_percent": {"S 3p": 19, "In 5s": 12, "Ag 4d": 7, "In 5p": 1, "the rest": 60}, "shares_of_the_highest_filled_state_percent": {"S 3p": 61, "Ag 4d": 34, "In 5p": 1, "the rest": 4}, "shares_of_the_lowest_empty_state_percent": {"In 5s": 13, "S 3p": 12, "Ag 4d": 8, "the rest": 66}}, "ground_state": {"method": "r²SCAN", "program": "our DFT code", "energy_above_hull_meV_per_atom": 50, "magnetic_order": "none"}, "notes_on_the_results": {"notes": ["Part of In 5p lies far down, among the s bands, which pull its lower mark down to −12.9 eV, and can pull its centre too, which comes out at −6.17 eV, so neither is given as a value.", "The rest of the states lies in shells that aren't named, such as most elements' outer s, or in no orbital, as between the atoms. At the conduction-band bottom it is so large that the named shells are a poor description. Most metals' empty p shells aren't projected on, so their neighbours' counts and shares take in part of that weight.", "The remaining notes are on the crystal's structure and ground state.", "The crystal's relaxation moved far from the starting structure."]}, "run_times": {"this_property": ["Our DFT code, r²SCAN single point with density of states (28 atoms, 75 k-points, 324-point k-mesh for the density of states): 3.2 min on 16 vCPUs (Intel Xeon)."]}}